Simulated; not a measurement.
{"material": "amorphous Al₃₈Nb₃₀Mg₁₈Hf₁₄ oxide", "nominal_atomic_percent": {"Al": 13.67, "Hf": 5.04, "Mg": 6.47, "Nb": 10.79, "O": 64.03}, "how_its_cells_were_made": "The learned potential PET-MAD-S 1.6 cooled 6 melts of about 98 atoms (starting temperature 3500 to 4000 K) at 77 to 88 K/ps, with its pressure corrected to DFT's, to 45% of their starting temperature, and then to 300 K in a few ps. VASP, in r²SCAN+rVV10 without spin, then relaxed each glass's atoms and volume at 0 K. Springs kept the hot anions from pairing. So fast a quench leaves more disorder than a real glass has, and the composition may really crystallise or unmix.", "cell": "Number 4 of 6. One cell's values scatter about the glass's.", "atoms_in_the_cell": {"Al": 14, "Hf": 5, "Mg": 7, "Nb": 10, "O": 63}, "structure": {"method": "A learned potential's quench, last relaxed in r²SCAN+rVV10 by our DFT code.", "cubic_cell_side_angstrom": 10.485, "positions_angstrom": {"Al": [[3.72, 0.83, 7.25], [6.94, 3.22, 2.77], [8.29, 2.97, 10.28], [2.67, 3.8, 7.47], [1.53, 9.17, 8.39], [4.17, 8.61, 8.08], [8.35, 4.82, 8.44], [9.92, 5.17, 6.11], [7.61, 0.54, 3.78], [0.36, 8.55, 0.31], [9.21, 0.78, 1.12], [10.44, 6.12, 9.52], [1.24, 8.06, 5.9], [1.89, 5.62, 4.87]], "Hf": [[0.55, 5.25, 1.99], [9.94, 8.75, 3.21], [2.79, 7.69, 2.62], [6.07, 8.59, 2.84], [6.33, 10.32, 9.79]], "Mg": [[2.72, 6.38, 9.81], [2.85, 3.21, 2.76], [4.76, 3.69, 5.77], [3.95, 8.71, 5.3], [0.58, 0.31, 6.04], [5.28, 2.9, 0.26], [7.97, 6.29, 0.55]], "Nb": [[6.78, 7.02, 6.41], [5.08, 5.67, 1.74], [5.25, 5.4, 8.61], [8.06, 2.08, 6.69], [10.11, 2.78, 4.01], [7.96, 5.77, 3.7], [8.88, 9.57, 8.03], [0.63, 1.59, 8.95], [3.18, 0.13, 0.53], [4.51, 0.85, 3.88]], "O": [[1.23, 7.57, 9.34], [9.06, 5.39, 2.15], [1.95, 0.51, 7.73], [7.72, 1.01, 0.13], [3.32, 4.92, 8.65], [9.57, 7.29, 0.03], [2.13, 9.17, 1.29], [7.51, 0.45, 7.83], [9.89, 5.47, 7.93], [5.97, 5.79, 0.1], [0.7, 7.39, 2.2], [4.94, 10.26, 8.09], [3.39, 1.13, 2.28], [4.7, 7.0, 3.11], [8.25, 3.71, 3.83], [8.15, 3.05, 8.45], [5.74, 9.3, 0.96], [1.09, 5.27, 0.11], [5.27, 8.13, 6.65], [3.74, 0.24, 5.56], [1.18, 3.14, 8.19], [2.78, 4.53, 5.89], [8.99, 1.47, 2.73], [0.85, 1.77, 4.82], [3.84, 2.54, 7.24], [7.2, 6.12, 8.25], [5.43, 5.42, 6.67], [4.79, 1.07, 10.43], [9.47, 3.33, 6.13], [10.04, 9.75, 1.4], [7.01, 6.86, 2.15], [4.23, 3.97, 1.5], [4.02, 9.3, 3.3], [1.97, 1.33, 10.37], [8.13, 8.35, 6.81], [8.02, 9.46, 3.03], [0.2, 8.99, 7.11], [6.7, 7.23, 4.57], [6.51, 2.68, 6.06], [6.07, 10.12, 4.35], [3.07, 9.45, 9.45], [4.07, 2.62, 4.24], [0.17, 4.69, 4.44], [4.44, 7.18, 9.01], [5.69, 3.7, 9.05], [8.63, 0.95, 5.2], [7.07, 3.29, 1.04], [3.49, 6.62, 1.06], [2.3, 5.38, 3.11], [9.91, 2.06, 10.47], [7.86, 8.97, 9.43], [9.22, 7.15, 3.99], [0.71, 6.41, 6.01], [6.3, 1.66, 3.17], [0.14, 9.88, 9.43], [0.68, 9.31, 4.65], [2.67, 8.54, 7.04], [8.82, 4.74, 10.12], [6.12, 4.74, 3.26], [8.19, 5.61, 5.73], [2.52, 7.41, 4.69], [9.88, 0.97, 7.59], [0.75, 3.22, 2.48]]}}, "density": {"method": "The volume that VASP's r²SCAN+rVV10 gave after the learned potential's quench.", "known_error": "It was 4% from the measured density (root mean square) in 45 oxide glasses and dense films.", "g_per_cm3": 4.86}, "thermal_conductivity": {"method": "Calculated by the harmonic theory of Allen and Feldman, in r²SCAN+rVV10 without spin, by our plane-wave PAW DFT code. That relaxed the cell's atoms again at its volume, to 0.003 eV/Å, and found its force constants by perturbation theory, at 500 eV and Γ. They were interpolated to 4×4×4 wavevectors, with the long-ranged forces of the Born charges. A mode's diffusivity sums its couplings to the others by the heat flux, and we gave that sum's delta function a Gaussian's standard deviation of 1.3 meV, which is four spacings of the lower half of the modes. The modes have Bose–Einstein statistics, and the structure is frozen at every temperature. Anharmonicity, the long free paths of sound waves, any electrons' heat and a film's interfaces are left out.", "known_error": "It usually reads low, and it failed its check on films. For about 55 bulk oxide glasses at room temperature, it gave a median 0.8 of the measured value, and 0.65 to 1.1 for eight in ten. About a quarter of those were measured as diffusivities, which we multiplied by our own heat capacities. For 19 oxide and nitride films the median was 0.8 too, but that range was 0.5 to 1.6, and it predicted the changes between one laboratory's films no better than assuming none. In–Zn and In–Ga–Zn oxides read 0.45 to 0.75, and no oxide of Hf or Zr could be checked. Other temperatures are nearly unchecked, and the cold values can be much lower still, as Si₃N₄'s was at 100 K.", "at_300_k_w_per_m_k": 0.991, "along_x_y_and_z_at_300_k_w_per_m_k": [0.967, 1.01, 0.991], "by_temperature_w_per_m_k": {"100 K": 0.425, "150 K": 0.631, "200 K": 0.788, "250 K": 0.905, "300 K": 0.991, "400 K": 1.1, "500 K": 1.16, "600 K": 1.2}}, "dielectric_response": {"method": "Perturbation theory in r²SCAN+rVV10 by our DFT code, on a shifted 2×2×2 mesh, with the ions' part from the harmonic modes at Γ. One soft mode can dominate that part in a cell.", "known_error": "These weren't themselves checked against measurements. In 356 oxide cells both constants were a median 2% above those of a method in VASP, whose static constant erred by about 25% against measured oxides. That one was 1.6 to 1.8 times too high for five of nine films with much La or Zr, and only 0.4 to 0.6 of the four highest measured constants, those of Nb₂O₅, SrTa₂O₆, LaLuO₃ and a bismuth borate.", "electronic_dielectric_constant": 3.82, "static_dielectric_constant": 16.6, "mean_born_charges_e": {"Al": 3.01, "Hf": 4.74, "Mg": 2.24, "Nb": 5.53, "O": -2.17}}, "run_times": ["r²SCAN+rVV10 relaxation, perturbation theory with a field and Allen–Feldman sums in our DFT code (99 atoms): 437 s on 16 vCPUs (AMD EPYC)."]}